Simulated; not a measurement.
{"formula": "Ca3BCNCl2", "space_group": "Pnma", "property": "lattice thermal conductivity", "of": {"temperature_K": 600}, "method": {"name": "the phonons' Boltzmann equation with three-phonon, four-phonon and isotope scattering, and wave-like tunnelling between branches, on forces from r²SCAN", "program": "The DFT code, phono3py 4.13 and FourPhonon 1.3, with our own scripts for the force constants", "known_error": "In our test of r²SCAN near 300 K on 7 crystals with such strongly damped phonons, it was typically a factor of 1.4 from the measured value, and mostly too low."}, "notes": ["The crystal is taken as perfectly ordered, and any mixing of its elements on one kind of site, as in a solid solution, would usually lower the conductivity, and greatly if their masses differ widely.", "The conductivity is a mean over directions, for the perfect lattice as it is at 0 K, whether or not that survives to this temperature.", "The force constants were fitted to the forces in 46 randomly displaced supercells, with Born charges found by perturbation theory with r²SCAN.", "The strongest bonds set the cubic forces' share, which says little of a loosely held atom.", "The carriers' medians are weighted by the heat that each mode carries, and that of the free path needn't be the product of the other two. These medians follow whichever modes still carry the heat, so more scattering can raise them.", "The carriers' speed along a direction is only its part that way, and the figures that name no direction are of the mean.", "Branches are counted from the lowest at each wavevector.", "The phonons' mesh has 165 wavevectors, and a listed mode's share of the heat is that of all its equivalent wavevectors together. The modes nearest Γ also stand for the longer waves that the mesh misses, so their shares, and those of the lowest frequencies, depend on the mesh. The four-phonon rates are sampled at random, so the lifetime and share of a mode that is scattered mostly that way can be far off.", "Tunnelling between branches is in the conductivity, and is left out of the shares of the heat and of the medians.", "An element's sites are numbered in the order in which the structure lists them.", "Wavevectors q are in the reciprocal axes of the conventional cell.", "The remaining notes are on the crystal's structure and ground state.", "The gap in r²SCAN is typically 20 to 30% too narrow, by our tests."], "caution": "Some of these results are doubtful; see the notes after them.", "structure": {"cell": {"a": 13.956, "b": 3.831, "c": 11.129}, "sites": [["Ca", "4c", 0.0978, 0.25, 0.1422], ["Ca", "4c", 0.3087, 0.25, 0.2968], ["Ca", "4c", 0.3647, 0.25, 0.9305], ["B", "4c", 0.2577, 0.25, 0.5972], ["C", "4c", 0.2981, 0.25, 0.7167], ["N", "4c", 0.2259, 0.25, 0.4825], ["Cl", "4c", 0.0593, 0.25, 0.8952], ["Cl", "4c", 0.4864, 0.25, 0.1404]], "relaxed_in": "r²SCAN", "starting_structure": "a calculated one from the Materials Project"}, "values": {"conductivity_W_per_m_K": 1.7, "conductivity_by_axis_W_per_m_K": {"a": 1.0, "b": 2.8, "c": 1.4}, "isotopically_pure_conductivity_W_per_m_K": 1.8, "conductivity_in_100_nm_grains_W_per_m_K": 1.6, "conductivity_by_axis_within_one_100_nm_grain_W_per_m_K": {"a": 0.95, "b": 2.6, "c": 1.3}, "frequency_below_which_heat_is_carried_in_100_nm_grains_cm-1": {"50%": 84, "90%": 242}, "percent_of_heat_by_the_lowest_three_branches_in_100_nm_grains": 38, "lattice_thermal_diffusivity_mm2_per_s": 0.84, "isochoric_heat_capacity_MJ_per_m3_K": 2.06, "heat_carriers": {"median_free_path_nm": 4.9, "median_speed_km_per_s": 2.7, "median_lifetime_ps": 1.8, "percent_of_heat_capacity_that_carries_half_the_heat": 2.2}, "heat_carriers_along_the_best_direction": {"median_speed_km_per_s": 2.1, "median_lifetime_ps": 1.7, "percent_of_heat_capacity_that_carries_half_the_heat": 2.5}, "heat_carriers_along_the_worst_direction": {"median_speed_km_per_s": 2.3, "median_lifetime_ps": 2.3, "percent_of_heat_capacity_that_carries_half_the_heat": 0.4}, "frequency_below_which_heat_is_carried_cm-1": {"50%": 78, "90%": 232}, "percent_of_heat_by_frequency_cm-1": {"0 to 50": 23, "50 to 100": 38, "100 to 150": 19, "150 to 200": 7, "200 to 250": 3, "250 to 300": 1, "300 to 350": 3, "over 350": 5}, "percent_of_heat_by_branch": {"1": 16, "2": 13, "3": 14, "4": 6, "5": 4, "6": 5, "7 to 96": 43}, "modes_that_carry_the_most_heat": [{"branch": 3, "at": "q = (0, 1/11, 1/5)", "equivalent_wavevectors": 4, "frequency_cm-1": 58, "speed_km_per_s": 5.6, "lifetime_ps": 5.3, "percent_of_heat": 3.5}, {"branch": 3, "at": "q = (0, 1/11, 0)", "equivalent_wavevectors": 2, "frequency_cm-1": 51, "speed_km_per_s": 6.2, "lifetime_ps": 6.1, "percent_of_heat": 3.2}, {"branch": 1, "at": "q = (0, 1/11, 0)", "equivalent_wavevectors": 2, "frequency_cm-1": 19, "speed_km_per_s": 2.7, "lifetime_ps": 22, "percent_of_heat": 2.3}, {"branch": 2, "at": "q = (1/3, 1/11, 1/5)", "equivalent_wavevectors": 8, "frequency_cm-1": 48, "speed_km_per_s": 3.5, "lifetime_ps": 3.6, "percent_of_heat": 1.7}, {"branch": 2, "at": "q = (1/3, 1/11, 0)", "equivalent_wavevectors": 4, "frequency_cm-1": 39, "speed_km_per_s": 3.2, "lifetime_ps": 7.2, "percent_of_heat": 1.7}, {"branch": 2, "at": "q = (0, 1/11, 1/5)", "equivalent_wavevectors": 4, "frequency_cm-1": 40, "speed_km_per_s": 4.3, "lifetime_ps": 4.0, "percent_of_heat": 1.6}, {"branch": 6, "at": "q = (1/3, 0, 1/5)", "equivalent_wavevectors": 4, "frequency_cm-1": 59, "speed_km_per_s": 5.1, "lifetime_ps": 2.5, "percent_of_heat": 1.4}, {"branch": 2, "at": "q = (0, 0, 1/5)", "equivalent_wavevectors": 2, "frequency_cm-1": 20, "speed_km_per_s": 3.3, "lifetime_ps": 14, "percent_of_heat": 1.4}], "heat_capacity_weighted_anharmonic_linewidth_percent_of_frequency": 4.1, "that_linewidth_without_four_phonon_scattering_percent": 2.5, "cubic_forces_at_classical_thermal_displacements_percent_of_harmonic": 24, "four_phonon_percent_of_heat_carrying_phonons_scattering": 20, "tunnelling_percent_of_conductivity": 27}, "ground_state": {"method": "r²SCAN", "program": "dft", "energy_above_hull_meV_per_atom": 0, "magnetic_order": "none"}, "notes_on_the_results": {"notes": ["The conductivity would be 25% higher without four-phonon scattering, and 2% lower in the relaxation-time approximation.", "Our own correction for the longest sound waves, which phono3py's mesh samples poorly, gives 8% of the conductivity.", "The grains' walls are taken to scatter every phonon. The conductivity in grains includes 0.47 W/(m K) of tunnelling, which was calculated again with the walls' scattering added to the modes' widths. The values by axis within one grain include tunnelling.", "Tunnelling isn't calculated again for the mean values without four-phonon scattering and with one isotope of each element, but is held at 0.47 W/(m K).", "By the fitted force constants, the lowest optical mode at Γ is 49 cm⁻¹, moving the atoms mostly along b, with 64% of its kinetic energy on Ca (23% on Ca2 and 22% on Ca3) and 20% on Cl (11% on Cl2); and the lowest mode of the waves that double the cell, at q = (0, 0, 1/2), is 32 cm⁻¹, moving the atoms mostly along b, with 57% of its kinetic energy on Ca (20% on Ca3 and 20% on Ca2) and 27% on Cl (14% on Cl2 and 13% on Cl1). Under 40 cm⁻¹ the fit can be off by tens of cm⁻¹, and can hide a weak instability. A mode can be low because its atoms are heavy, so these shares needn't show which atom is held most loosely.", "At 600 K its phonons are strongly damped. Heat then also shifts their frequencies, which is left out, and can change the value by a third or more.", "A separate calculation of its harmonic spectrum, by frozen waves, found no imaginary mode at its own wavevectors."]}, "run_times": {"this_property": ["Drawing of randomly displaced supercells: 3 s on 4 vCPUs (AMD EPYC).", "r²SCAN single point, 50 runs: from 8 s (96 atoms, 2 k-points) to 65 s (160 atoms, 4 k-points) on 16 vCPUs (AMD EPYC), summing to 17 min.", "r²SCAN DFPT permittivity and Born charges with their ground state (32 atoms, 24 k-points, further k-points of its own for the field's response): 41 s on 16 vCPUs (AMD EPYC).", "phono3py and FourPhonon, phonon Boltzmann transport with three-phonon scattering and randomly sampled four-phonon processes, after a fit of force constants to given forces (32 atoms, 165 three-phonon q-points): 8.2 min on 16 vCPUs (AMD EPYC).", "Together these used 6.8 vCPU-hours."]}}